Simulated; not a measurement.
{"formula": "Ti6PdAs2", "space_group": "P-62m", "property": "orbital make-up of the electronic states", "method": {"name": "r²SCAN, with Löwdin's projections of the states", "program": "our DFT code", "known_error": "In our tests on 61 crystals, our DFT code and VASP agreed within 0.05 eV on a centre and 1 point on a share nine times in ten, but another choice of orbitals often changes a share by 10 to 60% of itself, and typically moves a centre by 0.1 eV, or by 0.3 for an early metal's d and 0.7 for a metal's p."}, "notes": ["Our DFT code projects the states on free atoms' orbitals, made orthogonal by Löwdin's method, and our own script averages over energy, so counts and shares are approximate.", "A shell's centre is the mean energy of the middle 80% of its filled states, over all its element's atoms, and its marks are the means around their 10% and 90% points. Its count includes its share of the bonds, so a formally empty shell has one too.", "Energies are from the Fermi level, and states are counted down to −12 eV, or −17 for Ti 3d, As 4s and As 4p. A shell may have gaps between its marks, so its centre is a mean and needn't be a level. Weight in a distant band can pull a mark far out, and the centre too.", "Densities of states are of both spins, and are converged to about 5%, except beside narrow peaks and in dips. Those at the Fermi level are averaged over about 0.1 eV, so beside a steep edge they take in its tail.", "The rest of the states lies in shells that aren't named, such as most elements' outer s, or in no orbital, as between the atoms. Most metals' empty p shells aren't projected on, so their neighbours' counts and shares take in part of that weight."], "structure": {"cell": {"a": 7.037, "c": 3.402}, "sites": [["Ti", "3f", 0.4141, 0, 0], ["Ti", "3g", 0.7368, 0, 0.5], ["Pd", "1a", 0, 0, 0], ["As", "2d", "1/3", "2/3", 0.5]], "relaxed_in": "r²SCAN", "starting_structure": "a calculated one from the Open Quantum Materials Database"}, "values": {"filled_shells": {"Ti 3d": {"electrons_per_atom": 3.0, "centre_eV": -1.53, "lower_mark_eV": -4.6, "upper_mark_eV": -0.3}, "Pd 4d": {"electrons_per_atom": 9.0, "centre_eV": -4.55, "lower_mark_eV": -5.2, "upper_mark_eV": -3.7}, "As 4s": {"electrons_per_atom": 1.6, "centre_eV": -11.95, "lower_mark_eV": -12.6, "upper_mark_eV": -9.5}, "As 4p": {"electrons_per_atom": 3.9, "centre_eV": -4.14, "lower_mark_eV": -5.6, "upper_mark_eV": -2.1}}, "states_at_the_fermi_level_per_eV_per_atom": 0.81, "mean_states_per_eV_per_atom_in_ranges_from_the_fermi_level": {"−1.5 to 0 eV": 1.05, "−0.3 to 0 eV": 0.85, "0 to 0.3 eV": 0.65, "0 to 1.5 eV": 0.94}, "shares_at_the_fermi_level_percent": {"Ti 3d": 89, "Pd 4d": 2, "As 4p": 2, "the rest": 8}, "states_at_the_fermi_level_per_eV_per_atom_of_its_element": {"Ti 3d": 1.08, "Pd 4d": 0.15, "As 4s": 0.006, "As 4p": 0.056}}, "ground_state": {"method": "r²SCAN", "program": "our DFT code", "energy_above_hull_meV_per_atom": 60, "magnetic_order": "none"}, "notes_on_the_results": {"notes": ["Within 1.5 eV of the Fermi level the density of states, per eV and atom and averaged over about 0.1 eV, is highest (1.62) at −0.85 eV. It stays above half of that from −1.03 to −0.03 eV. Within 1.5 eV of the Fermi level it is lowest (0.51) at +0.40 eV."]}, "run_times": {"this_property": ["Our DFT code, r²SCAN single point with density of states (9 atoms, 360 k-points, 2,299-point k-mesh for the density of states): 72 s on 4 vCPUs (AMD EPYC)."]}}